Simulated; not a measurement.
{"formula": "CdSe2", "space_group": "Pa-3", "property": "band gap", "method": {"name": "HSE06, without phonons or spin–orbit coupling, but for the values that name the coupling", "program": "dft", "known_error": "In our tests on 150 semiconductors to which it gave 1 to 4 eV, HSE06 missed the measured gap by 0.3 eV on average, and was up to about 1 eV too narrow in ionic ones."}, "notes": ["HSE06's band edges were sought on its k-mesh, at points where the ground state's bands lie at or near their edges, and where its own levels pointed to a narrower gap. So a place that symmetry doesn't fix is usually taken from those bands, and is only rough.", "Coordinates of k are in the reciprocal axes of the conventional cell."], "values": {"band_gap_eV": 1.5, "gap_type": "indirect", "valence_top_at": "Γ", "conduction_bottom_at": "near k = (0.18, 0.18, 0.18)", "least_direct_gap_eV": 1.71, "least_direct_gap_at": "near k = (0.27, 0, 0)", "band_gap_with_spin_orbit_eV": 1.49}, "structure": {"cell": {"a": 6.639}, "sites": [["Cd", "4a", 0, 0, 0], ["Se", "8c", 0.397, 0.397, 0.397]], "relaxed_in": "r²SCAN+rVV10", "starting_structure": "a calculated one from the Materials Project"}, "ground_state": {"method": "r²SCAN+rVV10", "program": "dft", "energy_above_hull_meV_per_atom": 18, "band_gap_eV": 1.01, "magnetic_order": "none"}, "notes_on_the_results": {"notes": ["At their nearest, the two edges' k-points lie 0.30 Å⁻¹ apart.", "The gap with spin–orbit coupling is HSE06's, less the 0.01 eV that the coupling takes from the gap in r²SCAN on this structure."]}, "run_times": {"this_property": ["HSE06 single point with band energies (12 atoms, 54 k-points, bands at 3 k-points): 22 s on 16 vCPUs (AMD EPYC).", "r²SCAN single point, 2 runs (12 atoms): 5 s (32 k-points) and 9 s (128 k-points) on 4 vCPUs.", "r²SCAN single point with band energies, 2 runs (12 atoms, 32 k-points): 7 s (bands at 22 k-points) and 14 s (bands at 33 k-points) on 4 vCPUs.", "r²SCAN+SOC single point with band energies (12 atoms, 32 k-points, with a search for the band edges over many further k-points): 17 s on 16 vCPUs (AMD EPYC).", "Together these used 13 vCPU-minutes.", "Of these, the runs added for a study of the band edges with spin–orbit coupling (methods run: r²SCAN, r²SCAN+SOC) used 6.9 vCPU-minutes.", "A calculation may also rest on runs that weren't added for it."]}}